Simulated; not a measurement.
{"fragment": "Mo(CH2CHCH2)(CO)", "formula": "MoC4H5O", "face": "Mo(321)", "about": "Part of a network of reactions for the thermal atomic layer deposition of Mo on itself. The slab was cut from the crystal at rev-vdW-DF2's lattice (a = 3.149 Å), and is 8.2 Å thick, with its lowest 45% of atoms held. It has narrow (110) terraces, between close-packed steps. In rev-vdW-DF2's tests of this slab with Cl, CO and an adatom, a finer k-mesh than the energies' moved an energy of adsorption by up to 0.02 eV (0.9%), a wider cell (where the site was the same) by 0.010 eV (0.5%), and more held layers by 0.007 eV (0.4%), where the percentages are of those energies' mean size.", "method": "Plane-wave PAW DFT. rev-vdW-DF2 made the structures and vibrations, from starts that learned potentials proposed, and r²SCAN+rVV10, optB88-vdW and RPBE are single points on those structures. optB88-vdW is close kin to rev-vdW-DF2, so their agreement shows little, and RPBE has no dispersion, so it binds large fragments too weakly. A star marks what is adsorbed. Each fragment is alone in its cell on a clean face, where a film that grows is crowded and rough. Energies are electronic, with no zero-point energy unless they say so. The slab is Mo66, with its lowest 30 atoms held, in a cell of 1.11 nm² by 25 Å, with a dipole correction. Its k-mesh is 2×2 shifted for structures and 3×3 for energies, which are extrapolated from a Gaussian smearing of 0.2 eV. Each energy had a search for lower electronic states. rev-vdW-DF2's also tested for a magnet, and the other methods have spin only where it found one. Free molecules and solids were relaxed in rev-vdW-DF2 too, in cells and meshes of their own, and each method has one cutoff for them and the slab. Atoms count as bonded within 1.22 times the sum of their covalent radii plus 0.1 Å, and hollows of different stacking aren't told apart. Wavenumbers are with the slab held still, so by the reduced mass the stretch of a bond to one of its atoms is too low, by up to about half where that atom is much the lighter.", "search": "The learned potential PET-MAD relaxed 112 starts, which were made by docking it at random sites. It then tried 96 changes to the lowest. Another learned potential relaxed 144 more starts. DFT relaxed 5 of the proposed structures.", "known_errors": ["Against 9 binding energies of H, O and small molecules on Ru, Rh and Ir, derived from measurements, the mean absolute error was 0.33 eV (29% of the mean size) in rev-vdW-DF2, 0.49 (43%) in r²SCAN+rVV10, 0.33 (29%) in optB88-vdW and 0.29 (25%) in RPBE. In rev-vdW-DF2, all of them were too strong. RPBE's error is mostly that of NH₃ and two alkanes, which it binds too weakly or not at all. In rev-vdW-DF2, 7 differences between them of over 0.2 eV (0.61 on average) were 25% off, and 100% had the right sign. So rev-vdW-DF2 missed our pass mark (0.2 eV and 25%, with differences under 50% off and 85% right in sign). Trends between faces are barely tested. No measured case had a halogen, a precursor or a large ligand, or was on Mo or a compound.", "In all 26 whole reactions that were checked against tabulated enthalpies (of metal halides, carbonyls and RuO₄), all four methods put the way from the gaseous precursor to the film too far uphill, by a mean 1.6 to 1.9 eV a molecule (47% to 57% of the mean size). Their spread doesn't show this error, and how it's shared among the steps is unknown.", "A random 75 early fragments were searched again, about three times as hard and from another seed. In rev-vdW-DF2 that found a state over 0.1 eV lower (3% of a mean formation energy) in 6 of them, by at most 0.8 eV. The larger ones among them had had about 50 to 65 starts on PET-MAD, where later ones have 112."], "first_starts_that_became_something_else_on_PET-MAD": {"Mo(CH2CHCH2)* + CO*": 4, "Mo(CH2CHCH)(CO)* + H*": 3, "MoH(CH2CCH2)(CO)*": 2}, "formation_energy_eV": {"reaction": "Mo(solid) + 4 CH4(g) + H2O(g) → Mo(CH2CHCH2)(CO)* + 6.5 H2(g)", "rev-vdW-DF2": 1.74, "r²SCAN+rVV10": 1.87, "optB88-vdW": 1.77, "RPBE": 3.46, "range": "1.72 eV, 78% of their mean size (0.13 eV without RPBE)", "signs": "agree"}, "in_rev-vdW-DF2": {"bonded": "Mo to 6 Mo; C to 2 Mo; C to 1 Mo; C to 4 Mo; O to 3 Mo", "bonds_to_the_slab_Å": {"Mo1–Mo(s)": [2.63, 2.64, 2.69, 2.99, 3.04, 3.06], "C2–Mo(s)": [2.31, 2.33], "C5–Mo(s)": [2.4], "C10–Mo(s)": [2.15, 2.35, 2.37, 2.41], "O11–Mo(s)": [2.13, 2.36, 2.47]}, "own_bonds_Å": {"Mo1–C5": 2.47, "C2–C5": 1.48, "Mo1–C7": 2.15, "C5–C7": 1.46, "Mo1–C10": 2.11, "C10–O11": 1.42}, "bader_charge_e": -1.7, "bader_charges_e": {"Mo1": 0.59, "C2": -0.39, "C5": -0.21, "C7": -0.29, "C10": -0.45, "O11": -1.07}, "work_function_eV": {"clean": 4.45, "with_it": 4.12}, "d_band_centre_of_the_bonded_atoms_when_clean_eV": -0.19, "largest_move_of_a_slab_atom_Å": 0.22, "wavenumbers_cm-1": "87 104 140 145 167 181 226 276 292 371 388 399 419 453 478 515 623 769 835 840 874 955 987 1149 1156 1326 1348 1381 2731 2974 2980 3020 3056", "poses_and_their_eV_above_it_on_the_structures_mesh": [["Mo to 6 Mo; C to 2 Mo; C to 1 Mo; C to 4 Mo; O to 3 Mo", 0.0], ["Mo to 6 Mo; C to 2 Mo (×2); C to 1 Mo; C to 3 Mo; O to 2 Mo", 0.23], ["Mo to 6 Mo; C to 2 Mo; C to 1 Mo (×2); C to 3 Mo; O to 2 Mo", 0.45], ["Mo to 6 Mo; C to 1 Mo; C to 3 Mo (×2); H to 1 Mo (×2); C to 2 Mo; O to 1 Mo", 0.47], ["Mo to 6 Mo; C to 2 Mo; C to 1 Mo (×2); C to 3 Mo; O to 2 Mo", 0.71]], "structure_Å": "Mo1 0.00 0.00 0.91; C2 0.24 -3.28 1.97; H3 1.35 -3.39 2.08; H4 -0.28 -4.11 2.49; C5 -0.21 -1.95 2.42; H6 -1.18 -1.94 2.92; C7 0.69 -0.85 2.76; H8 0.37 -0.20 3.59; H9 1.76 -1.05 2.73; C10 -1.52 1.35 0.36; O11 -2.83 1.39 0.90; Mo(s) -0.96 0.16 -1.61; Mo(s) 1.08 -1.66 -1.41; Mo(s) 1.99 0.74 -0.66; Mo(s) -0.04 2.57 -0.61; Mo(s) -2.87 -0.55 0.00; Mo(s) -0.83 -2.38 0.14; Mo(s) 1.05 -4.36 0.08; Mo(s) -2.90 2.09 -1.47; Mo(s) -5.01 1.34 0.01"}, "run_times": ["a search for a fragment's poses with the learned potential PET-MAD (77 atoms): 537 s on 16 vCPUs (AMD EPYC).", "relaxations with a learned potential, and not DFT (77 atoms): 38 s on one shared H100.", "rev-vdW-DF2 relaxation of a slab, 6 runs (66 to 77 atoms): 29 to 438 s each on 16 vCPUs (AMD EPYC, Intel Xeon).", "rev-vdW-DF2 single point on a slab, with a search for lower electronic states, 3 runs (66 to 77 atoms): 16 to 446 s each on 16 vCPUs (AMD EPYC, Intel Xeon).", "r²SCAN+rVV10 single point on a slab, with a search for lower electronic states, 2 runs (66 to 77 atoms): 117 to 205 s each on 16 vCPUs (AMD EPYC, Intel Xeon).", "optB88-vdW single point on a slab, with a search for lower electronic states, 2 runs (66 to 77 atoms): 36 to 100 s each on 16 vCPUs (AMD EPYC).", "RPBE single point on a slab, with a search for lower electronic states, 2 runs (66 to 77 atoms): 34 to 123 s each on 16 vCPUs (AMD EPYC, Intel Xeon).", "rev-vdW-DF2 force constants of an adsorbate by finite differences in the DFT code, 2 runs (77 atoms): 676 to 874 s each on 16 vCPUs (AMD EPYC)."]}